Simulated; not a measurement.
{"series": "Knocking W, kicked with all its shared ligands, off bare W(110), along the normal, after a modification (added F)", "what_changes": "the coverage, and with it the site", "about": "These values are gathered from the members' own records, and the series may have further members that aren't given here. A pair of members is compared in the methods that have both. The methods disagree on it if two put it in opposite orders, each by more than any stated margin, and it's otherwise too close to tell if one is within that margin. Signs are counted likewise. A percentage is null where the mean size is within the margin. Agreement between methods doesn't show that they're right.", "quantities": [{"quantity": "the least kick that takes it off, in eV", "methods_and_checks": ["Molecular dynamics in r²SCAN in VASP, on few k-points, with each threshold found to within 3%. Where surfaces are compared, each has one site, chosen for its few bonds to the host, and beside a foreign atom if any is. It needn't be the easiest site. A group's atoms all get the same velocity, and the threshold for a recoil of just one of them could be quite different. A sample was searched again in other functionals. Three thresholds in r²SCAN were checked against electron-beam damage. A threshold's largest part is the energy to free an atom, which was checked by 24 elements' cohesive energies, without zero-point or spin–orbit terms. In r²SCAN those are a mean of 0.36 eV (6%) off, and the differences between elements 0.51 eV (25%), of which 94% have the right sign. The three thresholds meet the marks that were set beforehand, but those differences miss theirs, of 20%, so a comparison between elemental solids is rough."], "members": [{"member": "4 in the cell, or 4.7 per nm²: WF₂ from atom 52, with 13 bonds to W", "r²SCAN": 11.0}, {"member": "6 in the cell, or 7.1 per nm²: WF₂ from atom 50, with 13 bonds to W", "note": "Its own record lists doubts.", "r²SCAN": 11.8}]}, {"quantity": "the frozen removal energy, in eV", "methods_and_checks": ["In VASP, on few k-points. The energy to take the kicked atoms far away with every atom frozen, theirs and the slab's, as single points on the r²SCAN structure. The slab and the free atoms are each neutral, and each the lowest that a few starting spins led to. The other methods start from r²SCAN's electronic states, and only rVV10 has long-range dispersion. Nothing relaxes, so it's more than a desorption energy. It can't be measured."], "members": [{"member": "4 in the cell, or 4.7 per nm²: WF₂ from atom 52, with 13 bonds to W", "r²SCAN": 13.01, "r²SCAN+rVV10": 13.54, "PBEsol": 13.88, "RPBE": 11.19}, {"member": "6 in the cell, or 7.1 per nm²: WF₂ from atom 50, with 13 bonds to W", "note": "Its own record lists doubts.", "r²SCAN": 12.58, "r²SCAN+rVV10": 13.13, "PBEsol": 13.46, "RPBE": 10.75}], "agreement": {"margin": 0.1, "all methods": {"on_each_member's_sign": {"agree": 2, "disagree": 0}, "on_each_pair's_order": {"agree": 1, "disagree": 0}}, "r²SCAN+rVV10 against r²SCAN": {"on_each_member's_sign": {"agree": 2, "disagree": 0}, "on_each_pair's_order": {"agree": 1, "disagree": 0}, "mean_difference": 0.54, "mean_absolute_difference_as_percent_of_the_mean_size": 4.2, "mean_absolute_difference_in_changes_between_members_as_percent_of_their_mean_size": 4.7}, "PBEsol against r²SCAN": {"on_each_member's_sign": {"agree": 2, "disagree": 0}, "on_each_pair's_order": {"agree": 1, "disagree": 0}, "mean_difference": 0.875, "mean_absolute_difference_as_percent_of_the_mean_size": 6.8, "mean_absolute_difference_in_changes_between_members_as_percent_of_their_mean_size": 2.3}, "RPBE against r²SCAN": {"on_each_member's_sign": {"agree": 2, "disagree": 0}, "on_each_pair's_order": {"agree": 1, "disagree": 0}, "mean_difference": -1.83, "mean_absolute_difference_as_percent_of_the_mean_size": 14.3, "mean_absolute_difference_in_changes_between_members_as_percent_of_their_mean_size": 2.3}}}]}